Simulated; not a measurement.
{"formula": "NpI4Cl", "space_group": "I4/m", "property": "Bader charges", "method": {"name": "r²SCAN+rVV10, with Bader's analysis of the density", "program": "our DFT code", "known_error": "In our tests on over 100 crystals, our DFT code's and VASP's mean charges of an element differed by 0.01 e in the median, and by about 0.3 e at most, in perchlorates, where our DFT code's match a calculation with all the electrons."}, "notes": ["A Bader charge is not an oxidation state: in a salt it's usually smaller, and in an alloy it also counts how the atoms share the space.", "Our own script averages the atoms' charges, and gives any maximum of the density on a bond between two like atoms of a non-metal or metalloid to those atoms.", "The values leave out spin–orbit coupling.", "The remaining notes are on the crystal's structure and ground state.", "A partly filled 5f shell has several states in r²SCAN, and a calculation can end in one that is up to 0.1 eV per atom above the lowest, with another gap and another ranking of the magnetic orders.", "The ground state's moments on neptunium are the spins alone, without the orbital moments that spin–orbit coupling brings. The real moments on neptunium, and their order, may be quite different, or they may vanish.", "r²SCAN puts the filled 5f levels of neptunium too high and the empty ones too low, so the real gap may be much wider than r²SCAN's, as it was by 1.5 to 2 eV in our tests of three dioxides.", "r²SCAN+rVV10 can choose the wrong magnetic order, or give one to a crystal that really has none."], "caution": "The crystal's structure or ground state is in some doubt; see the notes after the results.", "values": {"mean_charges_e": {"Np": 1.96, "I": -0.33, "Cl": -0.66}, "mean_basin_volumes_Å3": {"Np": 19.8, "I": 48.4, "Cl": 31.9}}, "structure": {"cell": {"a": 9.559, "c": 5.367}, "sites": [["Np", "2a", 0, 0, 0], ["I", "8h", 0.0856, 0.2884, 0], ["Cl", "2b", 0, 0, 0.5]], "relaxed_in": "r²SCAN+rVV10", "starting_structure": "a calculated one from the Alexandria database"}, "ground_state": {"method": "r²SCAN+rVV10", "program": "our DFT code", "energy_above_hull_meV_per_atom": 157, "magnetic_order": "antiferromagnetic", "kind_of_order_is_decided_in_this_method": false}, "notes_on_the_results": {"notes": ["The remaining notes are on the crystal's structure and ground state.", "The magnetic order is undecided, since the lowest states are too close to rank with confidence.", "The gap depends on the order: in r²SCAN+rVV10 and on the same k-points, another state, with a net moment of 2.0 μB per formula unit, has a gap that is 0.11 eV narrower.", "In its magnetic order, a distortion strains the crystal by up to 0.4%, which is averaged out in the structure that is given."]}, "run_times": {"this_property": ["Our DFT code, r²SCAN+rVV10 single point with Bader charges (12 atoms, 80 k-points, spin-polarised): 3.9 min on 16 vCPUs (Intel Xeon)."]}}